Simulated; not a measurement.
{"formula": "Ag2HgSiS4", "space_group": "I-42m", "property": "point defect", "of": {"defect": "Ag vacancy"}, "method": {"name": "DD-RSH-CAM supercell at one k-point, with the atoms held where r²SCAN left them after a search in PBEsol, and corrected for its size", "program": "VASP 6.6.1, with our DFT code for the band gap and the permittivities, and pydefect 0.10.1 for the correction"}, "notes": ["Charges from +3 to −1 were calculated, in a supercell of 48 atoms whose images lie 10.5 Å apart. There, at one mean-value k-point, away from Γ, VASP relaxed 13 defect structures with PBEsol, and then, with r²SCAN, the best at each charge that the defect held. A relaxation stops, often at its first step in the second functional, once it is predicted to gain under 4 meV more in the first or 8 meV in the second, and that gain is counted. One that runs out of steps may have up to 50 meV left. The size correction (after Kumagai and Oba) uses a static permittivity of 9.4 to 15.1 by axis.", "VASP then ran DD-RSH-CAM on three of the defect's structures and on the perfect cell, with the atoms held. Those are the states that were stable in r²SCAN or might become so, and the hybrid hasn't tested any other charge. The valence-band top is the perfect cell's highest level, moved by r²SCAN's step from its k-point to the true top, and the gap of 1.9 eV is DD-RSH-CAM's by our DFT code. These values leave out spin–orbit coupling, which hardly changes the ground state's gap. DD-RSH-CAM's share of exact exchange falls from 100% at short range to 15% at long range, which is the inverse of the crystal's electronic permittivity, and is half way between at 0.4 Å.", "Only the nearest neighbours are listed, so longer bonds may be left out.", "The remaining notes are on the crystal's structure and ground state.", "r²SCAN puts Cu's and Ag's filled d levels too high, so such a compound's gap is typically 0.6 to 1.1 eV too narrow, and can close."], "caution": "Some of these results are doubtful; see the notes after them.", "values": {"host_band_gap_eV": 1.92, "stable_charges": [1, -1], "further_charges_may_be_stable": true, "transition_levels": [{"charges": "+1/-1", "above_valence_band_eV": 0.34, "below_conduction_band_eV": 1.58}]}, "structure": {"cell": {"a": 5.567, "c": 11.573}, "sites": [["Ag", "4d", 0, 0.5, 0.25], ["Hg", "2a", 0, 0, 0], ["Si", "2b", 0, 0, 0.5], ["S", "8i", 0.2155, 0.2155, 0.3873]], "relaxed_in": "r²SCAN", "starting_structure": "a calculated one, made by putting other elements into a structure from the Materials Project or the Crystallography Open Database and relaxing it with the learned potential PET-OMat"}, "ground_state": {"method": "r²SCAN", "program": "our DFT code", "energy_above_hull_meV_per_atom": 10, "magnetic_order": "none"}, "notes_on_the_results": {"notes": ["As the Fermi level rises through the gap, the defect's charge goes from +1 to −1. (+1/−1) lies 0.34 eV above the valence-band top and 1.58 eV below the conduction-band bottom. It takes more than one electron at once (negative U), and there the charge 0 lies 0.25 eV higher by a hydrogen-like estimate.", "Counting from the valence-band top, the study from r²SCAN's energies, in HSE06's gap of 1.5 eV, has (0/−1) shallow, about 0.093 eV from the valence-band top by a hydrogen-like model.", "At a charge of −1, its 4 nearest S (at first 2.54 Å away) move about 0.15 Å inwards. At a charge of +1, one S atom nearby moves 1.0 Å, and then has 1 S at 2.10 Å and 1 Si at 2.27 Å, while one other S atom moves 1.0 Å.", "In DD-RSH-CAM some of the charge is in a band at a charge of 0, so that state is left out.", "A charge of 0 came out stable in r²SCAN, and here its energy is only an estimate, so the level that skips it may be false.", "The remaining notes are on the crystal's structure and ground state.", "The crystal lies 10 meV per atom above another structure of this formula, one built by analogy with a form of Cu₂HgSiS₄, in space group Pmn2_1."], "on_the_method": {"known_error": "This sort of defect wasn't checked systematically, but donors' levels deeper than 0.1 eV were 0.4 eV from measured ones on average, and anion vacancies' 0.2 eV."}}, "run_times": {"this_property": ["Our DFT code, r²SCAN DFPT permittivity and Born charges with their ground state (8 atoms, 147 k-points, 8×8×8 k-mesh for the density and further k-points of its own for the field's response): 32 s on 16 vCPUs (AMD EPYC).", "Our DFT code, RPA@r²SCAN dielectric matrix at one q-point with its ground state (8 atoms, 4 k-points, 748 empty bands, 150 eV screening cutoff): 14 s on 16 vCPUs (AMD EPYC).", "Our DFT code, DD-RSH-CAM single point (8 atoms, 75 k-points): 38 s on 16 vCPUs (AMD EPYC).", "Our DFT code, DD-RSH-CAM's screened stand-in single point with band energies (8 atoms, 75 k-points, bands at 3 k-points): 55 s on 16 vCPUs (AMD EPYC).", "Our DFT code, HSE06 single point with band energies (8 atoms, 75 k-points, bands at 3 k-points): 37 s on 16 vCPUs (AMD EPYC).", "Our DFT code, r²SCAN single point with band energies (8 atoms, 147 k-points, bands at 4 k-points): 7 s on 4 vCPUs (AMD EPYC).", "Our DFT code, r²SCAN DFPT Γ-point phonons, permittivity and Born charges with their ground state (8 atoms, 147 k-points, 8×8×8 k-mesh for the density and further k-points of its own for the field's response): 43 s on 16 vCPUs (AMD EPYC).", "Our DFT code, r²SCAN DFPT Γ-point phonons with their ground state (8 atoms, 600 k-points): 47 s on 16 vCPUs (AMD EPYC).", "pydefect, finite-size charge corrections, 14 runs: 2 to 4 s each on 4 vCPUs (AMD EPYC), summing to 43 s.", "Its runs, timed or not, include those on the perfect crystal, and the semilocal search for the defect's structures."]}}